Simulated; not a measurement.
{"formula": "K2LiSnF6", "space_group": "R-3m", "property": "refractive index and optical absorption", "method": {"name": "r²SCAN by independent particles, moved to HSE06's gap, without excitons, local fields, phonons or spin–orbit coupling", "program": "dft", "known_error": "In our tests on 54 crystals with direct gaps over 1.2 eV, it missed the refractive index measured below the gap by 3% on average, while Abbe numbers were about a quarter too high, and absorption near the edge was often only half the measured."}, "notes": ["The onsets share the error of HSE06's gap. In our tests on 31 oxides and halides of Zn, Cd, Ga, In, Ge, Sn or Sb, HSE06's gap was nearly always narrower than the measured one, by 0.55 eV on average.", "Coordinates of k are in the reciprocal axes of the conventional cell.", "The remaining notes are on the crystal's structure and ground state.", "The gap of a halide in r²SCAN is typically 25 to 35% too narrow, by our tests."], "values": {"refractive_index_at_long_wavelengths": 1.49, "electronic_permittivity": 2.23, "refractive_index_at_589_nm": 1.52, "birefringence_at_long_wavelengths": 0.004, "birefringence_at_589_nm": 0.0, "abbe_number": 29, "onset_of_direct_absorption_at_1_per_μm_eV": 3.67, "onset_above_band_gap_eV": 0.15, "onset_of_direct_absorption_at_10_per_μm_eV": 4.86, "direct_absorption_at_589_nm_per_μm": 0, "efficiency_of_an_ideal_solar_cell_0.5_μm_thick_by_direct_absorption_percent": 0.6}, "structure": {"cell": {"a": 5.911, "c": 31.819}, "sites": [["K", "6c", 0, 0, 0.1174], ["K", "6c", 0, 0, 0.2688], ["Li", "6c", 0, 0, 0.3963], ["Sn", "3a", 0, 0, 0], ["Sn", "3b", 0, 0, 0.5], ["F", "18h", 0.1581, 0.8419, 0.4646], ["F", "18h", 0.1644, 0.8356, 0.0518]], "relaxed_in": "r²SCAN", "starting_structure": "a calculated one from the Open Quantum Materials Database"}, "ground_state": {"method": "r²SCAN", "program": "dft", "energy_above_hull_meV_per_atom": 80, "magnetic_order": "none"}, "notes_on_the_results": {"notes": ["Every transition is moved up by 0.90 eV, which makes the least direct gap 3.66 eV, as in HSE06. The band gap in HSE06 is 3.52 eV, and without phonons nothing is absorbed between the two.", "The transition across r²SCAN's least direct gap, at the zone-boundary point k = (0, 0, 1.5), is weak: its Kane energy 2|p|²/m is 0.39 eV, as a mean over polarisations (0.00 across c and 1.2 along c). The first transition at that point whose mean Kane energy is 1 eV or more lies 2.27 eV higher.", "Some polarisation reaches 1 per μm at 3.66 eV, and at 3.86 eV all of them do, a spread of 0.20 eV. By axis, it is first reached at 3.86 eV across c and 3.66 eV along c.", "Up to 11 eV, the mean ε₂, smoothed by 0.1 eV, has 6 peaks, of which the lowest in energy and the most prominent are 0.27 at 4.1 eV, 1.6 at 5.0 eV, 1.2 at 5.7 eV and 1.5 at 9.3 eV."]}, "run_times": {"this_property": ["HSE06 single point with band energies (20 atoms, 32 k-points, bands at 1 k-point): 28 s on 16 vCPUs (Intel Xeon).", "r²SCAN single point with independent-particle optics (20 atoms, 50 k-points, 143 bands, k·p interpolation between the k-points): 54 s on 4 vCPUs (Intel Xeon).", "r²SCAN single point with independent-particle optics (20 atoms, 50 k-points, 1 k-point for the optics, 34 empty bands): 22 s on 4 vCPUs (Intel Xeon).", "Together these used 13 vCPU-minutes."]}}